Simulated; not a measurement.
{"formula": "Mg2Ga4Al", "space_group": "I4/mmm", "property": "Bader charges", "method": {"name": "r²SCAN, with Bader's analysis of the density", "program": "our DFT code", "known_error": "In our tests on over 100 crystals, our DFT code's and VASP's mean charges of an element differed by 0.01 e in the median, and by about 0.3 e at most, in perchlorates, where our DFT code's match a calculation with all the electrons."}, "notes": ["A Bader charge is not an oxidation state: in a salt it's usually smaller, and in an alloy it also counts how the atoms share the space.", "Our own script averages the atoms' charges, and gives any maximum of the density on a bond between two like atoms of a non-metal or metalloid to those atoms.", "Electrons between the atoms, as in an electride, count as an atom's unless the density has a maximum there."], "structure": {"cell": {"a": 8.644, "c": 7.005}, "sites": [["Mg", "8h", 0.2033, 0.2033, 0], ["Ga", "16n", 0, 0.2993, 0.3161], ["Al", "4e", 0, 0, 0.2089]], "relaxed_in": "r²SCAN", "starting_structure": "a calculated one, made by putting other elements into a structure from the Materials Project or the Crystallography Open Database and relaxing it with the learned potential PET-OMat"}, "values": {"mean_charges_e": {"Mg": 1.58, "Ga": -0.79, "Al": 0.01}, "mean_basin_volumes_Å3": {"Mg": 6.4, "Ga": 24.5, "Al": 20.0}}, "ground_state": {"method": "r²SCAN", "program": "our DFT code", "energy_above_hull_meV_per_atom": 19, "magnetic_order": "none"}, "run_times": {"this_property": ["Our DFT code, r²SCAN single point with Bader charges (14 atoms, 7×7×7 k-mesh): 37 s on 4 vCPUs (AMD EPYC)."]}}